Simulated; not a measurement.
{"formula": "NbTe4", "space_group": "P4/mcc", "property": "thermal expansion", "method": {"name": "harmonic phonons by finite displacements in r²SCAN+rVV10", "program": "Our DFT code for the forces and phonopy 4.13 for the interpolation, with our own scripts for the force constants and sums", "known_error": "In our tests of r²SCAN, 11 of 136 crystals with a measured structure had an imaginary mode, and in 7 crystals whose lowest mode was at 20i to 73i cm⁻¹, VASP's lay within 9 cm⁻¹ of it."}, "notes": ["The electrons are smeared by 0.15 eV, which weakens any anomaly that comes from the Fermi surface.", "In a metal an imaginary mode can depend on the functional: in our test on a compound without moments, one of about 70i cm⁻¹ in r²SCAN was a real 75 in PBEsol.", "The k-points can move a metal's low modes far: in our tests a denser mesh raised one by half in one metal, and made a large imaginary one real in another.", "The values leave out spin–orbit coupling.", "The remaining notes are on the crystal's structure and ground state.", "A real form can lie above another if it is made at high pressure or temperature. DFT can also misrank two forms, as r²SCAN puts rutile above anatase, and hcp Co above bcc."], "caution": "Some of these results are doubtful; see the notes after them.", "structure": {"cell": {"a": 6.54, "c": 6.884}, "sites": [["Nb", "2a", 0, 0, 0.25], ["Te", "8m", 0.1424, 0.3258, 0]], "relaxed_in": "r²SCAN+rVV10", "starting_structure": "a calculated one from the Materials Project"}, "values": {"mean_linear_expansion_at_300_K_1e-6_per_K": null}, "ground_state": {"method": "r²SCAN+rVV10", "program": "our DFT code", "energy_above_hull_meV_per_atom": 18, "magnetic_order": "none"}, "notes_on_the_results": {"notes": ["No expansion was calculated, since the quasi-harmonic approximation needs every phonon to be real.", "The imaginary modes weren't calculated again with more k-points, although too few can make one where the bands are steep.", "There are imaginary modes at 3 of the 6 wavevectors that were calculated. The lowest calculated mode is 70i cm⁻¹ at A. It has 65% of its kinetic energy on Nb and 35% on Te. Nb moves furthest. So the crystal, as calculated, would distort at 0 K, unless zero-point motion prevents it. Heat can make such a structure stable, which harmonic phonons can't show.", "The remaining notes are on the crystal's structure and ground state.", "The crystal lies 18 meV per atom above another structure of this formula, one from the Materials Project in space group P4/ncc."]}, "run_times": {"this_property": ["Our DFT code, r²SCAN+rVV10 single point (10 atoms, 256 k-points): 22 s on 4 vCPUs (AMD EPYC).", "Our DFT code, r²SCAN+rVV10 single point, 22 runs: from 21 s (10 atoms, 256 k-points) to 87 s (20 atoms, 128 k-points) on 16 vCPUs (AMD EPYC), summing to 19 min.", "phonopy, phonon spectrum and thermal properties from given force constants (10 atoms): 1 s on 4 vCPUs (AMD EPYC).", "phonopy, phonon density of states from given force constants (10 atoms): 2 s on 4 vCPUs (AMD EPYC).", "Together these used 5.2 vCPU-hours."]}}